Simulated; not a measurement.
{"formula": "C16H32O4", "space_group": "P-1", "property": "effective masses", "method": {"name": "r²SCAN+rVV10 without spin–orbit coupling or phonons, as the bare bands' conductivity masses, averaged over each edge's carriers at 300 K", "program": "The DFT code and BoltzTraP2 26.3.1"}, "notes": ["A carrier's mass is the harmonic mean over directions.", "The distance to the next band is the least at one k-point, among the states within 0.1 eV of the edge.", "A density-of-states mass gives the effective density of states at 300 K, and can lie under the conductivity mass where a band isn't parabolic.", "Values are capped at 50 mₑ. A heavier mass is only rough, and the interpolation's noise can make it far too light.", "Coordinates of k are in the reciprocal axes of the conventional cell.", "The remaining notes are on the crystal's structure and ground state.", "In a crystal of molecules, the gap in r²SCAN+rVV10 was typically 35 to 45% narrower than by G₀W₀ in our tests."], "caution": "Some of these results are doubtful; see the notes after them.", "structure": {"cell": {"a": 5.797, "b": 7.922, "c": 9.142, "alpha": 99.62, "beta": 97.83, "gamma": 98.85}, "sites": [["C", "2i", 0.0271, 0.0679, 0.0569], ["C", "2i", 0.0698, 0.42, 0.2724], ["C", "2i", 0.0276, 0.1148, 0.6959], ["C", "2i", 0.13, 0.8941, 0.8296], ["C", "2i", 0.1643, 0.7035, 0.7948], ["C", "2i", 0.2701, 0.6531, 0.9406], ["C", "2i", 0.3349, 0.6878, 0.6814], ["C", "2i", 0.4079, 0.1872, 0.6357], ["H", "2i", -0.0507, 0.1242, 0.5821], ["H", "2i", 0.0779, 0.8378, 0.2209], ["H", "2i", 0.034, 0.5518, 0.3014], ["H", "2i", 0.1541, 0.385, 0.3745], ["H", "2i", 0.1464, 0.6549, 0.0208], ["H", "2i", 0.1944, 0.4216, 0.1928], ["H", "2i", 0.1984, 0.1534, 0.0734], ["H", "2i", 0.2592, 0.7168, 0.5745], ["H", "2i", 0.3052, 0.9766, 0.8702], ["H", "2i", 0.3081, 0.5214, 0.9161], ["H", "2i", 0.3251, 0.1912, 0.5215], ["H", "2i", 0.3715, 0.5554, 0.6606], ["H", "2i", 0.4347, 0.7414, 0.9953], ["H", "2i", 0.4596, 0.0599, 0.6362], ["H", "2i", 0.4355, 0.7111, 0.3291], ["H", "2i", 0.5035, 0.7772, 0.7232], ["O", "2i", 0.0328, 0.9368, 0.6889], ["O", "2i", 0.2517, 0.2208, 0.7399]], "relaxed_in": "r²SCAN+rVV10", "starting_structure": "a measured one from the Crystallography Open Database"}, "values": {"electron_mass_mₑ": "over 50", "electron_masses_by_direction_mₑ": {"at 12° from [1−1−1]": 39, "at 4° from [1−11]": "over 50", "at 20° from [110]": "over 50"}, "electron_density_of_states_mass_mₑ": 23, "effective_density_of_conduction_states_at_300_K_per_cm3": 2.7e+21, "conduction_bottom_at": "Γ", "distance_to_the_next_conduction_band_eV": 1.23, "hole_mass_mₑ": 15, "hole_masses_by_direction_mₑ": {"at 21° from [1−11]": 11, "at 9° from [10−1]": 14, "at 26° from [111]": 30}, "hole_density_of_states_mass_mₑ": 13, "effective_density_of_valence_states_at_300_K_per_cm3": 1.1e+21, "valence_top_at": "near k = (0.14, −0.41, 0.19)", "distance_to_the_next_valence_band_eV": 0.01}, "ground_state": {"method": "r²SCAN+rVV10", "program": "dft", "energy_above_hull_meV_per_atom": 138, "magnetic_order": "none"}, "notes_on_the_results": {"notes": ["Electrons, whose edge lies at Γ: 38.6 mₑ at 12° from [1−1−1], 59 at 4° from [1−11] and 360 at 20° from [110], with a harmonic mean of 66. Their density-of-states mass, with all bands and valleys, is 22.5 mₑ. At the edge's own wavevector, the next band lies 1.28 eV higher. Among the states within 0.1 eV of the edge, that vertical distance falls to about 1.23 eV.", "HSE06 puts the valence top at zone-boundary point k = (0, 0.5, −0.5), so the holes' masses may differ from these.", "The remaining notes are on the crystal's structure and ground state.", "Its volume ends 11% smaller and its cell's a ends 7% shorter than in the measured structure from which it began. The calculation leaves out thermal and zero-point expansion."], "on_the_method": {"known_error": "We have no test on crystals of molecules or on bands as narrow as its electrons' and holes', whose masses depend strongly on the functional, and whose real carriers often hop as small polarons."}}, "run_times": {"this_property": ["r²SCAN+rVV10 single point with band energies, 6 runs (52 atoms, 24 k-points): from 6 s (bands at 20 k-points) to 32 s (bands at 320 k-points) on 16 vCPUs, summing to 1.7 min.", "BoltzTraP2, band interpolation and Boltzmann transport (52 atoms, 6 bands, 359 irreducible k-points): 6 s on 4 vCPUs (AMD EPYC).", "Together these used 27 vCPU-minutes."]}}